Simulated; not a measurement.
{"formula": "Tl2LaTbSe4", "space_group": "P2/m", "property": "band gap", "method": {"name": "HSE06, without phonons or spin–orbit coupling, but for the values that name the coupling", "program": "our DFT code", "known_error": "In our tests on six semiconductors with 4f electrons in the core, HSE06's gap was narrower than the measured one, mostly an edge of absorption, by 0.35 eV on average and by up to 0.6."}, "notes": ["Real 4f levels can lie within the gap, and absorb light below it.", "Coordinates of k are in the reciprocal axes of the conventional cell.", "The remaining notes are on the crystal's structure and ground state.", "Tb is calculated as trivalent, with its 4f electrons held in the core, so their moment and levels are left out. Its PAW file is pslibrary's, regenerated with an added f projector that was set by agreement with VASP.", "The ground state's values with spin–orbit coupling are our DFT code's without it, plus the changes that VASP finds in r²SCAN, since our DFT code can't add it with our PAW files that hold 4f electrons in the core."], "structure": {"cell": {"a": 7.398, "b": 4.264, "c": 8.035, "beta": 107.78}, "sites": [["Tl", "1a", 0, 0, 0], ["Tl", "1e", 0.5, 0.5, 0], ["La", "1f", 0, 0.5, 0.5], ["Tb", "1g", 0.5, 0, 0.5], ["Se", "2m", 0.2486, 0, 0.7129], ["Se", "2n", 0.274, 0.5, 0.2914]], "relaxed_in": "r²SCAN+rVV10", "starting_structure": "a calculated one from the Alexandria database"}, "values": {"band_gap_eV": 1.77, "gap_type": "indirect", "valence_top_at": "zone-boundary point k = (0, 0, 0.5)", "conduction_bottom_at": "zone-boundary point k = (0.5, 0.5, −0.5)", "least_direct_gap_eV": 1.97, "least_direct_gap_at": "zone-boundary point k = (0, 0, 0.5)", "band_gap_with_spin_orbit_eV": 1.74, "least_direct_gap_with_spin_orbit_eV": 1.96}, "ground_state": {"method": "r²SCAN+rVV10", "program": "our DFT code", "energy_above_hull_meV_per_atom": 8, "band_gap_eV": 1.51, "band_gap_with_spin_orbit_eV": 1.48, "magnetic_order_without_4f_moments": "none"}, "notes_on_the_results": {"notes": ["The gap with spin–orbit coupling is HSE06's, less the 0.03 eV that the coupling takes from the gap in VASP's r²SCAN on this structure. That is only an estimate. The least direct gap with it is estimated in the same way. The coupling can't be added in our DFT code, since our PAW files with 4f electrons in the core are only scalar-relativistic."]}, "run_times": {"this_property": ["Our DFT code, HSE06 single point with band energies (8 atoms, 48 k-points, bands at 4 k-points): 3.1 min on 16 vCPUs (Intel Xeon)."]}}